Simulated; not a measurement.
{"formula": "HfW2", "space_group": "Fd-3m", "property": "surface energy and work function", "of": {"face": "(1 1 0)", "terminations": ["W, with HfW at 1.34 Å beneath it as cut", "HfW, with W at 1.34 Å beneath it as cut"]}, "method": {"name": "r²SCAN on a slab", "program": "dft", "known_error": "In our r²SCAN tests, work functions were 0.2 eV too low on average and up to 0.7 (37 faces of 16 crystals), and five elements' mean surface energies within 21% of measurement; compounds' are untested."}, "notes": ["The surface stress is rough: in our test on one face of a metal, it went from 0.8 to 1.9 N/m with the mesh and the thickness.", "The cut breaks 34.4 Hf–W (3.15 Å), 14.7 W–W (2.68 Å) and 4.9 Hf–Hf (3.29 Å) bonds per nm², for the two new faces together.", "The slab's two sides differ, so its energy and stress are their means, and any pair of numbers is in the order of the terminations.", "The slab is bare and stoichiometric. A learned potential (PET-OMat) chose its cut and starting positions, from which r²SCAN relaxed it, with its middle held. A reconstruction may have been missed, and no other thickness was tried.", "The values leave out spin–orbit coupling."], "caution": "The crystal's structure or ground state is in some doubt; see the notes after the results.", "values": {"mean_surface_energy_J_per_m2": 3.33, "work_function_eV": [3.64, 4.11], "mean_tensile_surface_stress_averaged_over_directions_N_per_m": 2.9, "outer_atoms_move_out_from_slab_middle_A": [{"W": -0.19}, {"Hf": -0.18, "W": -0.11}]}, "structure": {"origin_choice": 2, "cell": {"a": 7.587}, "sites": [["Hf", "8a", 0.125, 0.125, 0.125], ["W", "16d", 0.5, 0.5, 0.5]], "relaxed_in": "r²SCAN", "starting_structure": "a measured one from the Crystallography Open Database", "slab": {"atoms": 30, "thickness_A": 13.4, "surface_cell": {"a": 5.36, "b": 7.59, "gamma": 90.0}}}, "ground_state": {"method": "r²SCAN", "program": "dft", "energy_above_hull_meV_per_atom": 0, "magnetic_order": "none"}, "notes_on_the_results": {"notes": ["Another cut of this face gives 3.33 J/m².", "The remaining notes are on the crystal's structure and ground state.", "Only estimates put some other structures of this formula higher, so one may still be lower. They rest partly on a stored DFT result in the DFT code's r²SCAN, and partly on a structure that a learned potential relaxed, and DFT didn't."]}, "run_times": {"this_property": ["The learned potential PET-OMat, first guess at the structure, which DFT may not use (6 atoms): 8 s on 4 vCPUs (Intel Xeon).", "The learned potential PET-OMat, screening and relaxations of candidate slabs, 4 runs (at most 112 atoms): from 34 s (1 face) to 2.8 min (7 faces) on 16 vCPUs, summing to 4.6 min.", "r²SCAN relaxation in a fixed cell, 6 runs (cell with vacuum): from 42 s (24 atoms, 49 k-points, 6 steps) to 3.9 min (60 atoms, 20 k-points, 5 steps) on 16 vCPUs (AMD EPYC), summing to 9.8 min.", "r²SCAN single point, 8 runs: from 45 s (24 atoms, 121 k-points, cell with vacuum) to 4.5 min (60 atoms, 48 k-points, cell with vacuum) on 16 vCPUs (AMD EPYC), summing to 13 min.", "r²SCAN single point, 4 runs: from 43 s (6 atoms, 1,815 k-points) to 2.2 min (6 atoms, 2,178 k-points) on 4 vCPUs, summing to 7.2 min.", "Together these used 7.7 vCPU-hours.", "These runs were for 6 cuts of its faces together."]}}